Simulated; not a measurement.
{"formula": "NaAlGe", "space_group": "P4/nmm", "property": "relaxed structure and ground state", "method": {"name": "AM05", "program": "VASP 6.6.1", "in_general": "The crystal is relaxed with density functional theory in VASP, a plane-wave PAW code, using AM05, a GGA functional, with spin. DFT starts from a learned potential's guess (PET-MAD or PET-OMat) where that lies near the starting structure, and from the starting structure too where the guess goes far. A few collinear magnetic orders are tried wherever a moment survives, and the relaxation keeps the starting symmetry unless such an order lowers it. All this is at 0 K, for perfectly ordered crystals, without zero-point energy, spin–orbit coupling, a Hubbard U or long-range dispersion forces. VASP gives the energies, forces and stresses, and our own optimiser moves the atoms and the cell, with the stress corrected for the finite cutoff."}, "structure": {"origin_choice": 2, "cell": {"a": 4.138, "c": 7.404}, "sites": [["Na", "2c", 0.25, 0.25, 0.3604], ["Al", "2a", 0.75, 0.25, 0], ["Ge", "2c", 0.25, 0.25, 0.7856]], "relaxed_in": "AM05", "starting_structure": "a measured one from the Crystallography Open Database", "before_relaxation": {"space_group": "P4/nmm", "origin_choice": 2, "cell": {"a": 4.164, "c": 7.427}, "sites": [["Na", "2c", 0.25, 0.25, 0.382], ["Al", "2a", 0.75, 0.25, 0], ["Ge", "2c", 0.25, 0.25, 0.783]]}}, "values": {"volume_Å3_per_atom": 21.13, "density_g_per_cm3": 3.21, "formation_energy_eV_per_atom": -0.161, "band_gap_eV": 0.0, "magnetic_order": "none"}, "measured": ["Measured at an unlisted temperature: a = 4.164 Å and c = 7.427 Å (Zeitschrift für Naturforschung B 34, 352, 1979; COD 7221266). The relaxed volume is 1.6% smaller. In the measured cell, the relaxed fractional coordinates put every atom within 0.16 Å of its measured place. One Na atom's 4 nearest Na in the measured crystal lie at a mean of 3.43 Å, and in the relaxed one the same atoms lie at a mean of 3.58 Å. One Na atom's 4 nearest Al in the measured crystal lie at a mean of 3.52 Å, and in the relaxed one the same atoms lie at a mean of 3.38 Å. Either the calculation or the measurement may be at fault, since published coordinates are often much less sure than the cell."], "notes_on_the_results": {"notes": ["Relaxed NaAlGe: space group P4/nmm, 6 atoms in the primitive cell, 21.13 Å³ per atom, 3.21 g/cm³", "Neighbours: Na has 5 Ge (4 at 3.12 and 1 at 3.15 Å), 4 Al at 3.38 Å and 4 Na at 3.58 Å. Al has 4 Ge at 2.61 Å, 4 Al at 2.93 Å and 4 Na at 3.38 Å. Ge has 4 Al at 2.61 Å and 5 Na (4 at 3.12 and 1 at 3.15 Å).", "DFT ends in this structure both from the starting structure and from a learned potential's guess.", "Formation energy: −0.161 eV per atom, from bcc Na (space group Im-3m), fcc Al (space group Fm-3m) and Ge (space group Fd-3m).", "Magnetism: no moments survive from a start with parallel spins.", "Band gap (AM05): none, as the valence and conduction bands overlap, by at least 0.25 eV. The density of states at the Fermi level, averaged over about 0.1 eV, is 0.17 per eV per atom."]}, "run_times": {"this_calculation": ["VASP, AM05 single point, 3 runs (6 atoms): from 20 s to 34 s (both of those: 36 k-points, spin-polarised, light settings) on 16 vCPUs, summing to 78 s.", "The learned potential PET-OMat, finite-difference Hessian to precondition DFT's relaxation, 2 runs (6 atoms): 8 to 10 s each on 4 vCPUs (Intel Xeon).", "VASP, AM05 relaxation, 2 runs (6 atoms): 35 s (75 k-points, 4 steps) and 42 s (150 k-points, 3 steps) on 16 vCPUs.", "VASP, AM05 single point with band energies (6 atoms, 384 k-points, bands at 434 k-points): 1.7 min on 16 vCPUs (AMD EPYC).", "Together these used 69 vCPU-minutes."]}}